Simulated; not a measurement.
{"material": "amorphous Ti₈₂Al₁₈ oxide", "nominal_atomic_percent": {"Al": 6.19, "O": 65.64, "Ti": 28.18}, "how_its_cells_were_made": "The learned potential PET-MAD-S 1.6 cooled 6 melts of about 99 atoms (starting temperature 2800 to 3200 K) at 62 to 210 K/ps, with its pressure corrected to DFT's, to 45% of their starting temperature, and then to 300 K in a few ps. VASP, in r²SCAN+rVV10 without spin, then relaxed each glass's atoms and volume at 0 K. Springs kept the hot anions from pairing. So fast a quench leaves more disorder than a real glass has, and the composition may really crystallise or unmix.", "cells": 6, "density": {"method": "The volume that VASP's r²SCAN+rVV10 gave after the learned potential's quench.", "known_error": "It was 4% from the measured density (root mean square) in 45 oxide glasses and dense films.", "g_per_cm3": 3.81}, "thermal_conductivity": {"method": "Calculated by the harmonic theory of Allen and Feldman, in r²SCAN+rVV10 without spin, by our plane-wave PAW DFT code. That relaxed each cell's atoms again at its volume, to 0.003 eV/Å, and found its force constants by perturbation theory, at 500 eV and Γ. They were interpolated to 4×4×4 wavevectors, with the long-ranged forces of the Born charges. A mode's diffusivity sums its couplings to the others by the heat flux, and we gave that sum's delta function a Gaussian's standard deviation of 1.3 meV, which is four spacings of the lower half of the modes. The modes have Bose–Einstein statistics, and the structure is frozen at every temperature. Anharmonicity, the long free paths of sound waves, any electrons' heat and a film's interfaces are left out.", "known_error": "It usually reads low, and it failed its check on films. For about 55 bulk oxide glasses at room temperature, it gave a median 0.8 of the measured value, and 0.65 to 1.1 for eight in ten. About a quarter of those were measured as diffusivities, which we multiplied by our own heat capacities. For 19 oxide and nitride films the median was 0.8 too, but that range was 0.5 to 1.6, and it predicted the changes between one laboratory's films no better than assuming none. In–Zn and In–Ga–Zn oxides read 0.45 to 0.75, and no oxide of Hf or Zr could be checked. Other temperatures are nearly unchecked, and the cold values can be much lower still, as Si₃N₄'s was at 100 K.", "numerical_tests": "In tests on three to fourteen oxide cells each, other k-points, a higher cutoff or HSE06 moved the value at 300 K by under 2%. Twice the atoms moved Al₂O₃'s by 2%, and SiO₂'s by −1 ± 8%. VASP's force constants, with our own sum, agreed within 3% in two cells.", "at_300_k_w_per_m_k": 1.23, "its_standard_error_over_the_cells": 0.02, "by_cell_at_300_k_w_per_m_k": {"1": 1.31, "2": 1.23, "3": 1.2, "4": 1.21, "5": 1.21, "6": 1.25}, "thermal_diffusivity_at_300_k_mm2_per_s": 0.468, "by_temperature_w_per_m_k": {"100 K": 0.527, "150 K": 0.794, "200 K": 0.991, "250 K": 1.13, "300 K": 1.23, "400 K": 1.36, "500 K": 1.44, "600 K": 1.48}}, "minimum_thermal_conductivity": {"method": "Cahill and Pohl's formula, for comparison, with the speeds of sound from Voigt's averages of VASP's r²SCAN+rVV10 elastic constants. For those a learned potential proposed how the ions follow a strain.", "known_error": "For about 75 oxides and nitrides, the value at 300 K was a median 1.0 times the measured one, and 0.7 to 1.6 for eight in ten. Such cells' Young's moduli average about a fifth under the measured ones, so the speeds are probably a tenth low.", "longitudinal_and_transverse_speeds_km_per_s": [6.94, 3.63], "at_300_k_w_per_m_k": 1.3, "at_high_temperature_w_per_m_k": 1.6}, "thermodynamics": {"method": "Our harmonic sums over the same r²SCAN+rVV10 modes of our DFT code, at constant volume.", "known_error": "They weren't checked against measurements. They leave out anharmonicity, expansion, the glass transition and the configurational entropy.", "heat_capacity_j_per_g_k": {"100 K": 0.234, "150 K": 0.391, "200 K": 0.52, "250 K": 0.618, "300 K": 0.692, "400 K": 0.789, "500 K": 0.845, "600 K": 0.879}, "vibrational_entropy_at_300_k_j_per_k_and_mole_of_atoms": 16.2, "zero_point_energy_mev_per_atom": 77.5}, "vibrations": {"method": "Our sums over the same harmonic r²SCAN+rVV10 modes and Allen–Feldman diffusivities of our DFT code, with the cells pooled. A participation ratio is 1 where all atoms share a mode's energy equally.", "known_error": "They weren't checked against measurements. In four cells of various glasses, VASP's wavenumbers agreed within about 5 cm⁻¹ (root mean square). So small a cell describes the lowest band poorly, and overstates a localised mode's participation ratio.", "columns": ["per cent of the modes", "their mean diffusivity in mm²/s", "per cent of the conductivity at 300 K", "their mean participation ratio at Γ", "per cent of the infrared intensity at Γ, by the Born charges of every cell"], "by_wavenumber_per_cm": {"0 to 50": [0.5, 2.138, 3.1, null, 0.0], "50 to 100": [3.4, 0.8, 8.2, 0.36, 0.6], "100 to 150": [6.4, 0.62, 11.5, 0.42, 1.8], "150 to 200": [8.1, 0.548, 12.5, 0.45, 2.9], "200 to 250": [8.7, 0.51, 12.1, 0.48, 4.6], "250 to 300": [8.8, 0.496, 11.3, 0.48, 8.0], "300 to 350": [8.3, 0.449, 9.1, 0.49, 8.8], "350 to 400": [7.6, 0.408, 7.2, 0.47, 9.2], "400 to 450": [7.3, 0.379, 6.0, 0.44, 10.6], "450 to 500": [7.1, 0.348, 4.9, 0.44, 11.5], "500 to 550": [6.8, 0.326, 4.0, 0.41, 11.7], "550 to 600": [5.9, 0.301, 2.9, 0.39, 8.8], "600 to 650": [4.9, 0.278, 2.0, 0.35, 6.6], "650 to 700": [3.6, 0.279, 1.3, 0.3, 4.7], "700 to 750": [2.9, 0.32, 1.1, 0.3, 2.7], "750 to 800": [2.9, 0.351, 1.1, 0.29, 2.1], "800 to 850": [2.9, 0.303, 0.8, 0.24, 2.2], "850 to 900": [2.2, 0.268, 0.5, 0.17, 1.4], "900 to 950": [1.3, 0.232, 0.2, 0.09, 0.9], "950 to 1000": [0.5, 0.111, 0.0, 0.03, 0.8]}}, "dielectric_response": {"method": "Perturbation theory in r²SCAN+rVV10 by our DFT code, on a shifted 2×2×2 mesh, with the ions' part from the harmonic modes at Γ. One soft mode can dominate that part in a cell, so these are medians over every cell.", "known_error": "These weren't themselves checked against measurements. In 356 oxide cells both constants were a median 2% above those of a method in VASP, whose static constant erred by about 25% against measured oxides. That one was 1.6 to 1.8 times too high for five of nine films with much La or Zr, and only 0.4 to 0.6 of the four highest measured constants, those of Nb₂O₅, SrTa₂O₆, LaLuO₃ and a bismuth borate.", "electronic_dielectric_constant": 5.14, "static_dielectric_constant": 25.4, "mean_born_charges_e": {"Al": 3.35, "O": -2.53, "Ti": 5.14}}, "notes_on_the_results": {"remarks": ["1 of the 6 melts showed Bragg peaks at first, and ended amorphous only when cooled again, faster."]}, "run_times": ["r²SCAN+rVV10 relaxation, perturbation theory with a field and Allen–Feldman sums in our DFT code, 6 runs (99 atoms): 432 to 569 s each on 16 vCPUs (AMD EPYC)."]}